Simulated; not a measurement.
{"formula": "K3Zn2F9", "space_group": "P-3m1", "property": "plasma frequency and Fermi velocity", "method": {"name": "r²SCAN", "program": "The DFT code and BoltzTraP2 26.3.1", "known_error": "In our tests on 28 metals, its plasma frequencies missed the measured ones by 13% in the median and were mostly too high, most of all in the magnets Fe and FeSn, at 1.7 and 2.6 times the measured."}, "notes": ["BoltzTraP2 interpolated the bands from 336 irreducible k-points. The sums over the Fermi surface are at 300 K, without spin–orbit coupling. The plasma frequency is Drude's, unscreened. All electrons are taken to have one mean free path λ, which isn't calculated. Correlations that make electrons heavier are left out.", "These are the figures of the magnetic order that is given, and can change much with that order.", "The remaining notes are on the crystal's structure and ground state.", "Without a U, r²SCAN can turn an insulating oxide or halide with moments into a metal.", "r²SCAN can give a metal moments that are too large, or that the real one lacks, and can choose the wrong order."], "caution": "The crystal's structure or ground state is in some doubt; see the notes after the results.", "values": {"plasma_frequency_eV": 1.0, "rms_fermi_velocity_1e5_m_per_s": 1.21, "resistivity_times_mean_free_path_1e-16_ohm_m2": 69.5, "lowest_plasma_frequency_eV": 0.45, "highest_plasma_frequency_eV": 1.19, "resistivity_times_mean_free_path_along_best_axis_1e-16_ohm_m2": 49.9, "resistivity_times_mean_free_path_along_worst_axis_1e-16_ohm_m2": 320, "spin_polarisation_of_current_percent": -100}, "structure": {"cell": {"a": 5.636, "c": 7.218}, "sites": [["K", "1a", 0, 0, 0], ["K", "2d", "1/3", "2/3", 0.3652], ["Zn", "2d", "1/3", "2/3", 0.842], ["F", "3e", 0.5, 0, 0], ["F", "6i", 0.1738, 0.8262, 0.6938]], "relaxed_in": "r²SCAN", "starting_structure": "a calculated one from the Alexandria database"}, "ground_state": {"method": "r²SCAN", "program": "dft", "energy_above_hull_meV_per_atom": 37, "magnetic_order": "ferromagnetic", "kind_of_order_is_decided_in_this_method": false}, "notes_on_the_results": {"notes": ["The plasma frequency is 1.19 eV in the ab plane and 0.45 along c, with a root mean square of 1.00.", "The resistivity times λ is 49.9 × 10⁻¹⁶ Ω m² in the ab plane and 320 along c, with a harmonic mean of 69.5.", "The mean plasma frequency is 0.00 eV for the majority spin and 1.00 eV for the minority spin, which add in squares. In these sums the two spins have 0.00 and 0.37 states per eV and atom. With one relaxation time, the current's spin polarisation is 100%, in favour of the minority spin.", "The remaining notes are on the crystal's structure and ground state.", "The magnetic order is undecided, since the lowest states are too close to rank with confidence.", "The Zn ions lie on a symmetry axis and, by a rough count from the net moment, may have their d level partly filled. Uniform strains that split it led to no clearly lower state, but no run started from a Jahn–Teller distortion that alternates from ion to ion. So r²SCAN could have missed a gap that needs such a distortion, or an order of the orbitals or charges."]}, "run_times": {"this_property": ["r²SCAN single point with band energies, 5 runs (14 atoms, 576 k-points, spin-polarised): from 8 s (bands at 55 k-points) to 43 s (bands at 320 k-points) on 16 vCPUs, summing to 2.0 min.", "BoltzTraP2, band interpolation and Boltzmann transport, 3 runs (14 atoms, 6 bands): from 3 s (131 irreducible k-points) to 6 s (55 irreducible k-points) on 4 vCPUs (Intel Xeon), summing to 12 s.", "Together these used 33 vCPU-minutes."]}}